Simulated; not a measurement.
{"formula": "Mg13In3", "space_group": "Amm2", "property": "plasma frequency and Fermi velocity", "method": {"name": "r²SCAN", "program": "The DFT code and BoltzTraP2 26.3.1", "known_error": "In our tests on 28 metals, its plasma frequencies missed the measured ones by 13% in the median and were mostly too high, most of all in the magnets Fe and FeSn, at 1.7 and 2.6 times the measured."}, "notes": ["BoltzTraP2 interpolated the bands from 4605 irreducible k-points. The sums over the Fermi surface are at 300 K, without spin–orbit coupling. The plasma frequency is Drude's, unscreened. All electrons are taken to have one mean free path λ, which isn't calculated. Correlations that make electrons heavier are left out."], "values": {"plasma_frequency_eV": 5.43, "rms_fermi_velocity_1e5_m_per_s": 8.45, "resistivity_times_mean_free_path_1e-16_ohm_m2": 15.1, "lowest_plasma_frequency_eV": 5.13, "highest_plasma_frequency_eV": 5.67, "resistivity_times_mean_free_path_along_best_axis_1e-16_ohm_m2": 14.3, "resistivity_times_mean_free_path_along_worst_axis_1e-16_ohm_m2": 16.3}, "structure": {"cell": {"a": 6.431, "b": 10.289, "c": 10.972}, "sites": [["Mg", "2a", 0, 0, 0.0001], ["Mg", "2a", 0, 0, 0.4984], ["Mg", "2b", 0.5, 0, 0], ["Mg", "4c", 0.2469, 0, 0.2475], ["Mg", "4d", 0, 0.2508, 0.3294], ["Mg", "4e", 0.5, 0.251, 0.3302], ["Mg", "8f", 0.2511, 0.2507, 0.0805], ["In", "2b", 0.5, 0, 0.4892], ["In", "4c", 0.2492, 0, 0.7511]], "relaxed_in": "r²SCAN", "starting_structure": "a calculated one from the Alexandria database"}, "ground_state": {"method": "r²SCAN", "program": "dft", "energy_above_hull_meV_per_atom": 37, "magnetic_order": "none"}, "notes_on_the_results": {"notes": ["The plasma frequency is 5.67 eV along a, 5.47 along b and 5.13 along c, with a root mean square of 5.43. On their own k-mesh, these sums have 0.36 states per eV and atom at the Fermi level.", "The resistivity times λ is 14.3 × 10⁻¹⁶ Ω m² along a, 15.0 along b and 16.3 along c, with a harmonic mean of 15.1."]}, "run_times": {"this_property": ["r²SCAN single point with band energies, 13 runs (16 atoms, 120 k-points): from 15 s (bands at 45 k-points) to 2.8 min (bands at 1,727 k-points) on 16 vCPUs (AMD EPYC), summing to 16 min.", "BoltzTraP2, band interpolation and Boltzmann transport, 5 runs (16 atoms, 8 bands): from 4 s (45 irreducible k-points) to 24 s (1,727 irreducible k-points) on 4 vCPUs (AMD EPYC), summing to 52 s.", "BoltzTraP2, band interpolation and Boltzmann transport (16 atoms, 8 bands, 4,605 irreducible k-points): 65 s on 32 vCPUs (AMD EPYC).", "Together these used 4.8 vCPU-hours."]}}